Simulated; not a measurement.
{"formula": "Mg2CuZn", "space_group": "P4/mmm", "property": "Bader charges", "method": {"name": "r²SCAN, with Bader's analysis of the density", "program": "our DFT code", "known_error": "In our tests on over 100 crystals, our DFT code's and VASP's mean charges of an element differed by 0.01 e in the median, and by about 0.3 e at most, in perchlorates, where our DFT code's match a calculation with all the electrons."}, "notes": ["A Bader charge is not an oxidation state: in a salt it's usually smaller, and in an alloy it also counts how the atoms share the space.", "Our own script averages the atoms' charges, and gives any maximum of the density on a bond between two like atoms of a non-metal or metalloid to those atoms.", "Electrons between the atoms, as in an electride, count as an atom's unless the density has a maximum there."], "values": {"mean_charges_e": {"Mg": 1.55, "Cu": -1.7, "Zn": -1.4}, "mean_basin_volumes_Å3": {"Mg": 6.1, "Cu": 25.9, "Zn": 26.7}}, "structure": {"cell": {"a": 3.166, "c": 6.465}, "sites": [["Mg", "2g", 0, 0, 0.2363], ["Cu", "1c", 0.5, 0.5, 0], ["Zn", "1d", 0.5, 0.5, 0.5]], "relaxed_in": "r²SCAN", "starting_structure": "a calculated one from the Alexandria database"}, "ground_state": {"method": "r²SCAN", "program": "our DFT code", "energy_above_hull_meV_per_atom": 83, "magnetic_order": "none"}, "notes_on_the_results": {"notes": ["The remaining notes are on the crystal's structure and ground state.", "Another structure of this formula, one from Alexandria in space group Cmcm, lies 60 meV per atom below the crystal."]}, "run_times": {"this_property": ["Our DFT code, r²SCAN single point with Bader charges (4 atoms, 3,150 k-points): 17 s on 4 vCPUs (Intel Xeon)."]}}